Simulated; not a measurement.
{"material": "amorphous Si₇₉B₁₂Ba₉ oxynitride with 19% N", "family": "silicate glasses and oxynitrides", "design": {"base": "Si", "second": "Ba", "second_percent": 9, "third": "B", "third_percent": 12, "fourth": null, "fourth_percent": 0, "nitrogen": 19}, "nominal_atomic_percent": {"B": 4.46, "Ba": 3.35, "N": 11.94, "O": 50.88, "Si": 29.37}, "method": "One cell of this glass, which learned potentials quenched from the melt and DFT then relaxed. One cell's values scatter about the glass's. Springs kept the hot anions from pairing. So fast a quench leaves more disorder than a real glass has, and the composition may really crystallise or unmix. VASP then calculated the cells in r²SCAN+rVV10 at one k-point, without spin. A cell counts as relaxed if no force is over 0.15 eV/Å. A learned potential proposes how the ions follow a strain or a field, and directions in which it slides are pinned. That can leave one cell's modulus a fifth too high. The moduli are Voigt's averages, an upper bound. Neighbours are counted within 1.32 times the cation's usual distance to its three nearest anions, and their means are over the cations. The mean bond length averages each kind of bond's median. The formation energy is from the elements' crystals and molecules, whose runs had their own cutoff and k-meshes, with no correction. The electrons' responses are plain r²SCAN's. The spectrum is of independent electrons on a finer mesh, with the empty bands raised by HSE06's shift. Tauc's line is fitted where α is 30,000 to 200,000 per cm, and no gap is given where it ends well below the cells' lowest transitions. The index is at 633 nm, from ε∞ in a finite field, with that spectrum's dispersion.", "check_against_measurements": {"summary": "Against measurements on dense films and bulk glasses of oxides and oxynitrides, this method's mean error, and its root-mean-square error in a change, were: density 1% low and 5% (45 cases); Young's modulus 18% low and 21% (29 cases); index 1% high and 3% (34 cases); dielectric constant κ 3% low and 37% (76 cases); Tauc gap 13% low and 23% (31 cases, and 1 with no value). Over amorphous materials of all sorts, they were 1% high and 2% for 50 bond lengths, and 1% high and 13% for 53 coordination numbers. No formation energy or thermal conductivity was compared.", "properties": {"density": {"bar": "met", "least_change_taken_as_resolved": "12%"}, "Young's modulus": {"bar": "missed, with an error in a change of 21% (23% among films), against a bar of 11% and 64% for predicting no change", "least_change_taken_as_resolved": "26%"}, "refractive index": {"bar": "missed, with an error in a change of 4.1% among films, against a bar of 3.5% and 19% for predicting no change", "least_change_taken_as_resolved": "7%"}, "dielectric constant κ": {"bar": "missed, with an error in a change of 37% (45% among films), against a bar of 15% and 90% for predicting no change", "least_change_taken_as_resolved": "57%"}, "Tauc gap": {"bar": "missed, with an error in a change of 23%, against a bar of 9% and 39% for predicting no change", "least_change_taken_as_resolved": "26%"}, "mean bond length": {"bar": "missed, with an error in a change of 2.7% among films, against a bar of 2% and 22% for predicting no change", "least_change_taken_as_resolved": "4%"}, "mean coordination number": {"bar": "missed, with an error in a change of 13% (15% among films), against a bar of 10% and 69% for predicting no change", "least_change_taken_as_resolved": "17%"}}}, "caution": "Some of these results are doubtful; see the notes after them.", "atoms_in_the_cell": {"B": 4, "Ba": 3, "N": 12, "O": 51, "Si": 30}, "density_g_per_cm3": 2.731, "youngs_modulus_gpa": 81.212, "mean_coordination": 4.189, "mean_bond_length_angstrom": 1.797, "formation_energy_ev_per_atom": -2.483, "static_dielectric_constant": 5.437, "refractive_index": 1.604, "tauc_gap_ev": 6.015, "bulk_modulus_gpa": 55.988, "shear_modulus_gpa": 32.272, "electronic_dielectric_constant": 2.531, "hse06_gap_between_levels_at_gamma_ev": 4.658, "failures": [], "structure_from_the_learned_potential": {"cubic_cell_side_angstrom": 11.178, "positions_angstrom": {"B": [[10.901, 2.871, 3.584], [1.236, 5.143, 7.825], [7.548, 1.387, 0.277], [5.875, 4.3, 9.706]], "Ba": [[0.981, 7.681, 0.751], [6.668, 5.301, 1.604], [6.44, 11.054, 8.179]], "N": [[1.823, 5.085, 6.474], [0.188, 5.084, 0.105], [4.689, 5.965, 6.829], [9.876, 3.75, 9.126], [7.946, 0.321, 1.27], [9.637, 9.204, 0.73], [2.045, 1.474, 2.891], [8.405, 9.382, 7.492], [5.452, 7.86, 3.015], [2.296, 0.97, 0.435], [4.175, 5.565, 2.382], [7.683, 9.187, 2.552]], "O": [[6.015, 11.019, 3.584], [3.301, 10.247, 4.274], [1.455, 10.105, 2.313], [4.266, 1.486, 4.408], [2.202, 1.977, 5.878], [9.891, 8.429, 5.303], [5.391, 10.105, 1.375], [7.182, 6.915, 7.929], [10.885, 0.529, 1.104], [2.333, 3.643, 1.39], [0.84, 11.12, 9.734], [0.558, 2.558, 10.558], [5.081, 3.643, 10.644], [10.877, 3.274, 2.255], [0.642, 10.942, 4.682], [10.388, 4.242, 6.522], [3.158, 9.801, 9.347], [9.4, 7.586, 9.451], [2.35, 1.748, 8.74], [1.167, 8.438, 4.272], [7.447, 8.829, 9.947], [1.78, 10.964, 7.271], [8.415, 7.101, 0.741], [0.786, 8.881, 8.557], [7.284, 8.722, 5.165], [5.007, 8.018, 8.703], [4.509, 2.223, 1.539], [8.458, 1.684, 10.387], [5.514, 5.547, 9.391], [1.25, 4.168, 8.753], [3.21, 8.157, 2.315], [0.461, 3.628, 4.437], [7.07, 2.703, 0.996], [4.371, 8.21, 0.097], [10.228, 1.771, 4.033], [3.228, 6.683, 4.643], [2.488, 7.615, 6.959], [9.139, 10.89, 5.421], [1.376, 5.424, 2.541], [7.05, 3.716, 9.313], [8.005, 6.904, 3.247], [5.184, 10.831, 6.129], [2.565, 7.32, 9.607], [11.064, 6.162, 4.831], [6.145, 1.068, 10.795], [10.353, 7.681, 2.777], [0.566, 6.294, 8.233], [9.881, 10.538, 3.013], [0.072, 1.888, 7.37], [8.613, 2.293, 7.705], [3.015, 3.677, 3.969]], "Si": [[8.111, 8.13, 8.502], [8.872, 8.021, 2.09], [2.861, 4.671, 2.714], [8.663, 9.35, 5.875], [1.583, 7.521, 8.272], [2.918, 2.078, 1.534], [1.686, 10.208, 8.695], [7.0, 8.141, 3.693], [1.736, 9.927, 3.961], [5.576, 6.569, 8.06], [10.905, 7.677, 4.332], [5.605, 2.388, 0.357], [8.754, 8.281, 10.784], [2.795, 2.111, 4.373], [1.215, 0.413, 1.715], [1.526, 1.366, 10.125], [10.106, 3.031, 7.558], [1.628, 1.412, 7.268], [10.259, 0.166, 4.348], [4.642, 8.704, 1.646], [0.127, 4.036, 9.985], [6.774, 10.575, 2.197], [3.998, 6.975, 3.268], [8.429, 2.868, 9.28], [3.194, 6.272, 6.241], [3.849, 8.349, 9.744], [0.396, 4.814, 5.538], [9.539, 10.78, 1.434], [4.737, 11.119, 4.66], [0.649, 4.356, 1.488]]}}, "structure_relaxed_by_dft": {"cubic_cell_side_angstrom": 11.153, "positions_angstrom": {"B": [[10.88, 2.866, 3.559], [1.242, 5.116, 7.799], [7.528, 1.367, 0.265], [5.859, 4.329, 9.703]], "Ba": [[0.992, 7.69, 0.727], [6.755, 5.172, 1.86], [6.346, 10.929, 8.254]], "N": [[1.827, 5.061, 6.45], [0.167, 5.096, 0.086], [4.672, 5.939, 6.832], [9.832, 3.735, 9.092], [7.932, 0.316, 1.257], [9.608, 9.157, 0.731], [2.019, 1.488, 2.879], [8.408, 9.367, 7.51], [5.444, 7.859, 3.033], [2.298, 0.972, 0.425], [4.18, 5.568, 2.33], [7.671, 9.175, 2.56]], "O": [[6.009, 11.004, 3.588], [3.304, 10.221, 4.257], [1.46, 10.076, 2.298], [4.252, 1.483, 4.396], [2.199, 1.992, 5.861], [9.877, 8.416, 5.304], [5.387, 10.091, 1.374], [7.175, 6.893, 7.898], [10.865, 0.517, 1.084], [2.308, 3.647, 1.358], [0.82, 11.099, 9.707], [0.543, 2.555, 10.536], [5.06, 3.648, 10.62], [10.813, 3.313, 2.242], [0.652, 10.925, 4.662], [10.356, 4.215, 6.483], [3.138, 9.787, 9.332], [9.383, 7.522, 9.446], [2.347, 1.746, 8.717], [1.18, 8.414, 4.274], [7.421, 8.767, 9.936], [1.775, 10.939, 7.243], [8.377, 7.052, 0.781], [0.773, 8.856, 8.532], [7.266, 8.735, 5.186], [5.002, 8.034, 8.654], [4.493, 2.254, 1.549], [8.408, 1.66, 10.326], [5.504, 5.583, 9.401], [1.229, 4.142, 8.723], [3.212, 8.144, 2.292], [0.486, 3.605, 4.413], [7.064, 2.692, 0.983], [4.367, 8.213, 0.08], [10.202, 1.768, 4.002], [3.231, 6.645, 4.618], [2.476, 7.601, 6.918], [9.125, 10.877, 5.415], [1.377, 5.438, 2.517], [7.019, 3.73, 9.278], [8.017, 6.918, 3.305], [5.16, 10.804, 6.139], [2.57, 7.297, 9.564], [11.045, 6.139, 4.813], [6.094, 1.056, 10.776], [10.351, 7.661, 2.769], [0.572, 6.271, 8.204], [9.872, 10.508, 3.0], [0.059, 1.871, 7.346], [8.568, 2.284, 7.657], [3.034, 3.676, 3.919]], "Si": [[8.114, 8.091, 8.486], [8.857, 8.004, 2.106], [2.863, 4.682, 2.673], [8.656, 9.345, 5.891], [1.578, 7.503, 8.237], [2.904, 2.084, 1.527], [1.666, 10.188, 8.668], [6.991, 8.151, 3.715], [1.743, 9.902, 3.95], [5.569, 6.563, 8.044], [10.888, 7.659, 4.329], [5.585, 2.393, 0.357], [8.722, 8.213, 10.78], [2.784, 2.118, 4.352], [1.218, 0.412, 1.702], [1.515, 1.368, 10.101], [10.063, 3.013, 7.526], [1.62, 1.415, 7.244], [10.24, 0.167, 4.335], [4.659, 8.679, 1.634], [0.102, 4.031, 9.955], [6.768, 10.56, 2.201], [3.994, 6.961, 3.244], [8.381, 2.858, 9.231], [3.188, 6.248, 6.218], [3.845, 8.335, 9.71], [0.405, 4.79, 5.516], [9.521, 10.743, 1.42], [4.731, 11.094, 4.662], [0.636, 4.371, 1.467]]}}, "notes_on_the_results": {"known_limit": "Over the 6 cells of amorphous Si₇₉B₁₂Ba₉ oxynitride with 19% N, 3 of the 26 B atoms have only two neighbours. The learned potential's fast quench often leaves such atoms, so boron's coordination here, and the properties that depend on it, needn't be a real glass's."}, "run_times": ["melt and quench on the learned potential PET-MAD-S 1.6 (with VASP's single points, to correct its pressure), 6 runs (97 to 100 atoms): 4,693 to 6,536 s each on 4 vCPUs (AMD EPYC, Intel Xeon).", "r²SCAN+rVV10 relaxation in VASP, 6 runs (97 to 100 atoms): 374 to 1,144 s each on 16 vCPUs (AMD EPYC, Intel Xeon).", "r²SCAN response to a field in VASP, 4 runs (97 to 100 atoms): 850 to 2,157 s each on 16 vCPUs (AMD EPYC, Intel Xeon).", "r²SCAN+rVV10 force constants in VASP, 4 runs (97 to 100 atoms): 676 to 826 s each on 16 vCPUs (AMD EPYC, Intel Xeon).", "r²SCAN+rVV10 elastic constants in VASP, 5 runs (97 to 100 atoms): 1,018 to 1,934 s each on 16 vCPUs (AMD EPYC, Intel Xeon).", "HSE06 levels in VASP, 4 runs (97 to 100 atoms): 168 to 284 s each on 16 vCPUs (AMD EPYC, Intel Xeon).", "r²SCAN optical spectrum in VASP, 4 runs (97 to 100 atoms): 441 to 953 s each on 16 vCPUs (AMD EPYC, Intel Xeon).", "r²SCAN response to a field in VASP (again, by damped steps, as the Born charges had missed their sum rule) (99 atoms): 1,830 s on 16 vCPUs (AMD EPYC).", "r²SCAN+rVV10 elastic constants in VASP, with no result: 879 s on 16 vCPUs (AMD EPYC)."]}